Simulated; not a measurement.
{"formula": "Sc4Se3S", "space_group": "Cmmm", "property": "electric field gradients and quadrupole couplings", "method": {"name": "r²SCAN", "program": "dft", "known_error": "In our tests on 74 crystals, 83 quadrupole couplings of various elements lay typically 10% from the measured ones, and within 25% four times in five, though small ones can be far off."}, "notes": ["The gradients are for atoms at rest. Vzz is the tensor's principal value of largest size. A coupling is the size of eQVzz/h, for the isotope's tabulated quadrupole moment Q (Stone, IAEA, INDC(NDS)-0833, 2021). A site's number counts its element's sites in the structure's order."], "caution": "Some of these results are doubtful; see the notes after them.", "values": {"sites": {"Sc1": {"Vzz_1e21_V_per_m2": 0.08, "asymmetry": 0.16, "Vzz_axis": "along c", "isotope": "45Sc", "quadrupole_coupling_size_MHz": 0.403, "highest_NQR_line_MHz": 0.086}, "Sc2": {"Vzz_1e21_V_per_m2": 0.29, "asymmetry": 0.79, "Vzz_axis": "along a", "isotope": "45Sc", "quadrupole_coupling_size_MHz": 1.56, "highest_NQR_line_MHz": 0.313}, "Se1": {"Vzz_1e21_V_per_m2": -2.21, "asymmetry": 0.71}, "Se2": {"Vzz_1e21_V_per_m2": -2.04, "asymmetry": 0.83}, "S": {"Vzz_1e21_V_per_m2": 0.45, "asymmetry": 0.11, "isotope": "33S", "quadrupole_coupling_size_MHz": 0.751, "highest_NQR_line_MHz": 0.376}}}, "structure": {"cell": {"a": 7.668, "b": 10.813, "c": 3.807}, "sites": [["Sc", "4g", 0.2251, 0, 0], ["Sc", "4j", 0, 0.2347, 0.5], ["Se", "2c", 0.5, 0, 0.5], ["Se", "4e", 0.25, 0.25, 0], ["S", "2d", 0, 0, 0.5]], "relaxed_in": "r²SCAN", "starting_structure": "a calculated one from the Alexandria database"}, "ground_state": {"method": "r²SCAN", "program": "dft", "energy_above_hull_meV_per_atom": 36, "magnetic_order": "none"}, "notes_on_the_results": {"notes": ["At Sc1, a coarser mesh of k-points changes the gradient by 9%.", "At Se1, Se2 and S, a coarser mesh of k-points may change the gradient by up to a quarter, or by 0.04 × 10²¹ V/m² where it is small.", "Where the asymmetry is near 1, Vzz's sign and axis say little."]}, "run_times": {"this_property": ["r²SCAN single point with electric field gradients, 2 runs (8 atoms): 10 s (1,152 k-points) and 15 s (2,496 k-points) on 16 vCPUs (AMD EPYC)."]}}